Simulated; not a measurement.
{"formula": "Cu2Se3", "space_group": "Fdd2", "property": "surface energy and work function", "of": {"face": "(1 3 0)", "termination": "Cu, with Se at 0.66 Å beneath it as cut"}, "method": {"name": "r²SCAN on a slab", "program": "dft", "known_error": "In our r²SCAN tests, work functions were 0.2 eV too low on average and up to 0.7 (37 faces of 16 crystals), and five elements' mean surface energies within 21% of measurement; compounds' are untested."}, "notes": ["The surface stress is rough: in our test on one face of a metal, it went from 0.8 to 1.9 N/m with the mesh and the thickness.", "The cut breaks 9.9 Cu–Se (2.34 to 2.49 Å) and 2.5 Se–Se (2.68 Å) bonds per nm², besides 2.5 Cu–Se (3.32 Å) contacts, for the two new faces together.", "The slab is bare and stoichiometric. A learned potential (PET-OMat) chose its cut and starting positions, from which r²SCAN relaxed it, with its middle held. A reconstruction may have been missed, and no other thickness was tried."], "caution": "Some of these results are doubtful; see the notes after them.", "values": {"surface_energy_J_per_m2": 0.3, "work_function_eV": 5.34, "tensile_surface_stress_averaged_over_directions_N_per_m": 0.5, "outer_atoms_move_out_from_slab_middle_A": {"Cu": -1.53}}, "structure": {"cell": {"a": 11.18, "b": 17.885, "c": 4.232}, "sites": [["Cu", "16b", 0.11, 0.1975, 0], ["Se", "8a", 0, 0, 0.0953], ["Se", "16b", 0.0542, 0.3258, 0.1731]], "relaxed_in": "r²SCAN", "starting_structure": "a calculated one from the Alexandria database", "slab": {"atoms": 50, "thickness_A": 13.2, "surface_cell": {"a": 4.23, "b": 19.01, "gamma": 90.0}}}, "ground_state": {"method": "r²SCAN", "program": "dft", "energy_above_hull_meV_per_atom": 99, "magnetic_order": "none"}, "notes_on_the_results": {"notes": ["Relaxing forms new Cu–Se bonds of 2.35 Å in place of severed ones.", "It moves Cu atoms by up to 1.7 Å, so the values are of a face that has rearranged, and may no longer end as it was cut.", "The atoms of so soft a crystal can stay where the learned potential left them, with forces under the limit, so the outer atoms' moves are unsure."]}, "run_times": {"this_property": ["The learned potential PET-OMat, first guess at the structure, which DFT may not use (10 atoms): 8 s on 4 vCPUs (Intel Xeon).", "The learned potential PET-OMat, screening and relaxations of candidate slabs, 4 runs (at most 112 atoms): from 95 s (1 face) to 13 min (12 faces) on 16 vCPUs (AMD EPYC), summing to 22 min.", "r²SCAN relaxation in a fixed cell, 3 runs (cell with vacuum): from 2.1 min (20 atoms, 63 k-points, 9 steps) to 4.1 min (50 atoms, 18 k-points, 7 steps) on 16 vCPUs (Intel Xeon), summing to 8.8 min.", "r²SCAN single point, 6 runs: from 38 s (20 atoms, 130 k-points, cell with vacuum) to 2.8 min (50 atoms, 39 k-points, cell with vacuum) on 16 vCPUs, summing to 9.9 min.", "Together these used 11 vCPU-hours.", "These runs were for 3 cuts of its faces together."]}}